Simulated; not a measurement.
{"material": "amorphous LaAlO₃", "defect": "interstitial N", "method": "These results are calculated by density functional theory, in the hybrid HSE06 unless a key names another functional. The film is modelled by 6 periodic cells, with no surface, which were chosen from 8 for a low energy and a wide gap. First the learned potential PET-MAD-S 1.6 quenched them from the melt at about 60 K/ps, with springs to keep hot anions from pairing. r²SCAN then aged each by keeping whichever of over 100 local disturbances lowered it, and r²SCAN+rVV10 relaxed it to zero stress. Plain r²SCAN then relaxed its atoms once more. Each site is a random hollow of a cell. The film only relaxes about the defect, and isn't melted or annealed with it, so an impurity that was there during growth may be bonded otherwise. The search can move the defect by a bond or more, and to another place at each charge. Our plane-wave PAW DFT code relaxed each charge at fixed volume and spin, first in r²SCAN (500 eV) from distorted starts and from the neighbouring charges' structures, and then in HSE06 (450 eV) from the best of those, at the k-point (¼, ¼, ¼), with Γ too for the band edges. Spin–orbit coupling and zero-point motion are left out. Charged cells have Kumagai and Oba's correction, and vertical levels that of Gake et al., both in our own code, with the film's dielectric constants from perturbation theory in r²SCAN, at Γ in one to three of its cells.", "known_error": "In our tests, mostly on vacancies, H and main-group guests in oxides and nitrides, a site's thermodynamic level in HSE06 moved by 0.05 eV in VASP at the same structures (root mean square), by 0.2 in a cell four times as large, and by 0.2 with 60% more starts, which moved a mean of six sites by 0.1. Most hardly moved, and a few by 1 eV or more. Those starts moved HSE06's vertical levels by 0.4 eV, and formation energies in both HSE06 and r²SCAN by 0.2, apart from two sites in Si₃N₄. Where we compared them, HSE06's gaps of such cells lay from about 1.5 eV under measured ones (SiO₂ and AlN) to about 1 over (Nb₂O₅), so whether a level near an edge is in a real film's gap isn't settled.", "check_against_measurements": "In HSE06, eleven vertical levels in amorphous oxides were 0.9 eV from measured absorption, photoemission and detrapping energies (root mean square), which misses our bar of 0.6, though an absorption also has the attraction that these leave out. The error in a change was 1.2 eV, against 2.1 for predicting none. HSE06's thermodynamic levels in two silicate glasses failed against redox potentials in melts: under 80% of pairs were in order, and changes were worse than predicting none. A melt compensates each charge and these cells don't, and the errors follow the defect's charge, by about 1 eV for each unit.", "definitions": "A level is the Fermi level at which two relaxed charges are equal in energy, whatever barrier lies between them. A vertical level keeps the atoms of its first charge, and has no attraction between electron and hole. Each method's edges are its own highest filled and lowest empty levels of the same cell with nothing added. They can be tail states, and they and the film's own traps can lie on the miscoordinated atoms that a fast quench leaves. U is the level at which a charge gains an electron less that at which it loses one. It is given only at sites where every carrier is on or beside the defect, so its mean needn't be the difference of the mean levels. A carrier counts as spread if under about half of it lies in a sphere of 15 atoms' volume. So small a cell can't hold a shallow, hydrogen-like state. A state with no unpaired electron is spin-restricted. Each method has its own state of each charge, which is the lowest that it found, except that one with a spread carrier has to be 0.7 eV lower to count, and one with a carrier trapped elsewhere 0.5 eV. Charges that weren't tried can be lower, as the film itself can trap further carriers. A bond is any contact within 0.45 Å of the covalent radii's sum that no third atom bridges at over 80°. Formation energies have the Fermi level at the method's own valence edge, and exchange atoms with N₂ molecules. They leave out what the glass itself gained, where undoing the defect shows a gain. An atom's spin or share is that in its Voronoi cell.", "charges_tried": ["+1", "0", "−1", "−2", "−3"], "site": "4 of 6", "place_angstrom": [6.9, 4.05, 8.41], "the_host_cells_atoms_by_number_of_bonds_in_r2scan": {"Al": {"4": 18, "5": 3}, "La": {"5": 1, "6": 6, "7": 10, "8": 4}, "O": {"3": 24, "4": 37, "5": 2}}, "structure_before_relaxing_made_from_the_r2scan_host": {"lattice_angstrom": [[11.902, 0.351, 0.035], [0.346, 11.219, -0.423], [0.026, -0.409, 11.36]], "positions_angstrom": {"Al1": [9.3, 8.89, 8.03], "Al2": [11.75, 7.16, 7.25], "Al3": [11.86, 4.49, 6.2], "Al4": [4.35, 1.67, 6.8], "Al5": [8.43, 8.56, 0.82], "Al6": [2.98, 4.96, 9.39], "Al7": [7.0, 9.37, 9.69], "Al8": [3.85, 4.18, 2.3], "Al9": [6.9, 2.57, 5.66], "Al10": [3.5, 7.81, 3.26], "Al11": [11.81, 8.93, 9.89], "Al12": [4.44, 10.61, 8.64], "Al13": [4.52, 2.49, 10.44], "Al14": [7.47, 3.2, 0.11], "Al15": [6.92, 3.77, 2.6], "Al16": [9.24, 3.97, 4.76], "Al17": [11.14, 1.96, 3.05], "Al18": [2.06, 10.48, 10.51], "Al19": [3.44, 1.39, 0.8], "Al20": [4.9, 1.44, 3.65], "Al21": [9.99, 2.93, 9.36], "La22": [5.13, 9.78, 1.43], "La23": [1.77, 1.89, 4.65], "La24": [2.36, 7.33, 0.39], "La25": [8.06, 5.72, 7.54], "La26": [3.8, 4.68, 5.91], "La27": [9.76, 8.42, 4.97], "La28": [6.03, 10.13, 5.41], "La29": [9.62, 0.05, 11.1], "La30": [11.67, 9.86, 2.2], "La31": [1.97, 9.15, 6.77], "La32": [8.18, 0.57, 3.15], "La33": [9.5, 5.98, 2.02], "La34": [11.05, 5.88, 10.09], "La35": [6.25, 5.96, 11.46], "La36": [5.01, 7.25, 8.21], "La37": [10.38, 0.74, 6.16], "La38": [7.34, 1.38, 8.5], "La39": [1.22, 1.65, 8.37], "La40": [0.93, 6.02, 3.69], "La41": [6.2, 6.78, 4.0], "La42": [1.05, 3.59, 0.58], "O43": [6.67, 6.02, 9.24], "O44": [5.27, 9.36, 9.53], "O45": [6.36, 11.12, 3.05], "O46": [8.87, 2.27, 10.58], "O47": [7.46, 8.31, 5.11], "O48": [4.96, 0.54, 7.99], "O49": [7.23, 2.28, 1.58], "O50": [0.37, 2.91, 2.79], "O51": [3.19, 5.73, 7.82], "O52": [6.2, 2.88, 10.28], "O53": [7.64, 4.69, 0.99], "O54": [12.26, 10.57, 10.26], "O55": [4.11, 6.01, 10.33], "O56": [9.74, 10.0, 6.77], "O57": [2.66, 10.66, 8.82], "O58": [8.08, 4.72, 3.63], "O59": [3.86, 3.14, 0.79], "O60": [9.28, 10.05, 1.13], "O61": [11.23, 5.34, 0.81], "O62": [9.39, 4.5, 8.97], "O63": [1.52, 5.15, 10.35], "O64": [2.8, 2.41, 6.84], "O65": [12.05, 8.43, -0.02], "O66": [2.43, 5.17, 1.93], "O67": [9.97, 7.36, 7.38], "O68": [11.64, 3.03, 9.91], "O69": [3.3, 3.22, 9.47], "O70": [9.7, 1.56, 8.29], "O71": [3.51, 6.43, 4.32], "O72": [8.2, 3.64, 6.13], "O73": [6.38, 2.58, 3.97], "O74": [10.9, 7.7, 3.02], "O75": [7.8, 10.93, 9.62], "O76": [3.91, 0.74, 2.31], "O77": [11.94, 5.48, 7.62], "O78": [9.17, 7.18, 0.04], "O79": [2.93, 9.75, 0.13], "O80": [1.45, 4.36, 5.23], "O81": [5.48, 4.82, 2.44], "O82": [4.25, 0.88, 5.23], "O83": [11.83, 2.78, 6.47], "O84": [4.68, 8.94, 3.89], "O85": [0.63, 7.84, 8.44], "O86": [10.08, 10.42, 3.91], "O87": [5.85, 6.05, 6.28], "O88": [10.1, 9.11, 9.56], "O89": [4.31, 0.71, 10.6], "O90": [1.86, 8.15, 2.77], "O91": [4.45, 7.54, 1.73], "O92": [7.6, 8.51, 8.27], "O93": [3.75, 3.02, 3.64], "O94": [6.97, 8.97, -0.08], "O95": [0.71, -0.14, 6.87], "O96": [4.27, 9.36, 7.08], "O97": [5.56, 2.94, 6.74], "O98": [7.63, 7.64, 2.16], "O99": [1.78, 1.26, 0.33], "O100": [10.35, 1.06, 1.81], "O101": [12.06, 0.73, 3.94], "O102": [12.3, 7.82, 5.73], "O103": [7.41, 0.93, 6.06], "O104": [10.54, 5.09, 5.1], "O105": [9.74, 2.4, 4.11], "N106": [6.9, 4.05, 8.41]}}, "gap_in_hse06_ev": 5.37, "gap_in_r2scan_ev": 4.31, "levels": [{"charges": "+1/0", "above_valence_edge_in_hse06_ev": 2.28, "below_conduction_edge_in_hse06_ev": 3.09, "above_valence_edge_in_r2scan_ev": 1.43}, {"charges": "0/−1", "above_valence_edge_in_hse06_ev": 3.02, "below_conduction_edge_in_hse06_ev": 2.36, "above_valence_edge_in_r2scan_ev": 2.21}, {"charges": "−1/−2", "above_valence_edge_in_hse06_ev": 3.8, "below_conduction_edge_in_hse06_ev": 1.57, "above_valence_edge_in_r2scan_ev": 2.88}, {"charges": "−2/−3", "above_valence_edge_in_hse06_ev": 3.12, "below_conduction_edge_in_hse06_ev": 2.26, "above_valence_edge_in_r2scan_ev": 2.38}, {"charges": "−1/−3", "above_valence_edge_in_hse06_ev": 3.46, "below_conduction_edge_in_hse06_ev": 1.91, "above_valence_edge_in_r2scan_ev": 2.63}], "vertical_levels": [{"from_charge": "0", "to_charge": "+1", "above_valence_edge_in_hse06_ev": 0.47, "below_conduction_edge_in_hse06_ev": 4.91}, {"from_charge": "0", "to_charge": "−1", "above_valence_edge_in_hse06_ev": 4.4, "below_conduction_edge_in_hse06_ev": 0.97}, {"from_charge": "−1", "to_charge": "0", "above_valence_edge_in_hse06_ev": 1.58, "below_conduction_edge_in_hse06_ev": 3.79}, {"from_charge": "−2", "to_charge": "−1", "above_valence_edge_in_hse06_ev": 1.25, "below_conduction_edge_in_hse06_ev": 4.12}, {"from_charge": "−2", "to_charge": "−3", "above_valence_edge_in_hse06_ev": 4.35, "below_conduction_edge_in_hse06_ev": 1.03}, {"from_charge": "−3", "to_charge": "−2", "above_valence_edge_in_hse06_ev": 1.84, "below_conduction_edge_in_hse06_ev": 3.53}], "u_by_charge_in_hse06_ev": {"0": 0.73, "−1": 0.79, "−2": -0.69}, "gained_by_the_glass_itself_in_hse06_ev": 0.02, "gained_by_the_glass_itself_in_r2scan_ev": 0.02, "states_in_hse06": [{"charge": "+1", "unpaired_electrons": 0, "carriers": "on or beside the defect", "lowest_of_the_charges_tried_at_fermi_levels": "below 2.28 eV", "formation_energy_in_hse06_ev": 0.6, "formation_energy_in_r2scan_ev": 1.34, "correction_included_in_hse06_ev": 0.17, "bonds_of_the_added_N": "O at 1.43, O at 1.44, La at 2.37, La at 2.60, La at 2.68 Å", "new_bonds_between_anions": ["O47–N106 at 1.43 Å", "O87–N106 at 1.44 Å"], "other_minima": [{"uncorrected_energy_over_this_in_hse06_ev": 0.24, "unpaired_electrons": 2}], "unpaired_electrons_tried_in_either_method": [0, 2], "starts": {"HSE06": 2, "r²SCAN": 28}, "largest_force_ev_per_angstrom": 0.015, "relaxed_positions_of_atoms_that_moved_over_0.15_angstrom": {"La28": [5.82, 10.12, 5.41], "La35": [6.34, 5.95, 11.26], "La41": [6.15, 6.73, 3.66], "O43": [6.66, 5.99, 9.09], "O47": [7.63, 7.53, 5.51], "O76": [4.04, 0.76, 2.22], "O84": [4.55, 9.07, 3.82], "O87": [5.92, 6.14, 6.14], "O97": [5.48, 3.04, 6.62], "N106": [6.25, 7.52, 5.89]}}, {"charge": "0", "unpaired_electrons": 1, "carriers": "on or beside the defect", "lowest_of_the_charges_tried_at_fermi_levels": "above 2.28 eV and below 3.02 eV", "formation_energy_in_hse06_ev": 2.89, "formation_energy_in_r2scan_ev": 2.77, "bonds_of_the_added_N": "O at 1.34, La at 2.46, La at 2.49 Å", "new_bonds_between_anions": ["O47–N106 at 1.34 Å"], "atoms_with_most_spin": [{"atom": "N106", "spin": 0.72}, {"atom": "O47", "spin": 0.21, "from_the_added_atom_angstrom": 1.3, "bonds": "N at 1.34, La at 2.36, La at 2.37, La at 2.72 Å"}], "unpaired_electrons_tried_in_either_method": [1, 3], "starts": {"HSE06": 1, "r²SCAN": 26}, "largest_force_ev_per_angstrom": 0.045, "relaxed_positions_of_atoms_that_moved_over_0.15_angstrom": {"Al2": [11.88, 7.11, 7.35], "Al12": [4.49, 10.86, 8.89], "La27": [10.07, 8.44, 5.1], "La28": [5.84, 10.09, 5.38], "O44": [5.31, 9.4, 9.26], "O47": [8.12, 7.11, 5.13], "O56": [10.02, 10.01, 6.88], "O67": [10.1, 7.34, 7.49], "O70": [9.64, 1.68, 8.19], "O71": [3.54, 6.31, 4.19], "O84": [4.7, 8.88, 3.75], "O92": [7.72, 8.5, 8.19], "O96": [4.16, 9.04, 6.67], "O98": [7.46, 7.7, 2.08], "N106": [7.54, 8.32, 5.14]}}, {"charge": "−1", "unpaired_electrons": 0, "carriers": "on or beside the defect", "lowest_of_the_charges_tried_at_fermi_levels": "above 3.02 eV and below 3.46 eV", "formation_energy_in_hse06_ev": 5.9, "formation_energy_in_r2scan_ev": 4.98, "correction_included_in_hse06_ev": 0.06, "bonds_of_the_added_N": "O at 1.46, La at 2.25, La at 2.38, La at 2.49 Å", "new_bonds_between_anions": ["O47–N106 at 1.46 Å"], "other_minima": [{"uncorrected_energy_over_this_in_hse06_ev": 0.16, "unpaired_electrons": 0}], "unpaired_electrons_tried_in_either_method": [0, 2], "starts": {"HSE06": 2, "r²SCAN": 29}, "largest_force_ev_per_angstrom": 0.025, "relaxed_positions_of_atoms_that_moved_over_0.15_angstrom": {"La27": [9.88, 8.45, 5.08], "O47": [8.07, 7.03, 5.29], "O56": [9.86, 10.03, 6.87], "O58": [8.16, 4.6, 3.52], "O67": [10.06, 7.36, 7.5], "O70": [9.63, 1.67, 8.19], "O87": [5.69, 6.02, 6.34], "N106": [7.4, 8.33, 5.3]}}, {"charge": "−2", "unpaired_electrons": 1, "carriers": "on or beside the defect", "formation_energy_in_hse06_ev": 9.7, "formation_energy_in_r2scan_ev": 7.86, "correction_included_in_hse06_ev": 0.28, "bonds_of_the_added_N": "La at 2.27, La at 2.43, La at 2.47 Å", "atoms_with_most_spin": [{"atom": "N106", "spin": 0.88}], "other_minima": [{"uncorrected_energy_over_this_in_hse06_ev": 0.1, "unpaired_electrons": 1}], "unpaired_electrons_tried_in_either_method": [1], "starts": {"HSE06": 2, "r²SCAN": 27}, "largest_force_ev_per_angstrom": 0.044, "relaxed_positions_of_atoms_that_moved_over_0.15_angstrom": {"Al10": [3.28, 8.01, 3.5], "Al14": [7.54, 3.01, -0.02], "Al15": [6.95, 3.61, 2.43], "La22": [5.01, 9.92, 1.09], "La26": [3.72, 4.8, 5.98], "La27": [9.51, 8.34, 5.04], "La28": [5.57, 10.19, 5.33], "La29": [9.55, -0.07, 11.31], "La30": [11.57, 9.78, 2.35], "La31": [2.12, 9.12, 6.62], "La32": [8.02, 0.37, 3.39], "La35": [6.4, 5.84, 11.42], "La37": [10.53, 0.7, 6.15], "La38": [7.57, 0.98, 8.29], "La41": [6.41, 6.6, 4.1], "O44": [5.27, 9.44, 9.74], "O45": [6.1, 11.12, 2.9], "O46": [8.98, 2.09, 10.51], "O47": [8.33, 6.4, 5.2], "O49": [7.27, 2.09, 1.46], "O52": [6.29, 2.72, 10.16], "O53": [7.7, 4.51, 0.86], "O55": [4.14, 6.03, 10.5], "O56": [9.34, 10.24, 7.0], "O58": [8.19, 4.37, 3.41], "O60": [9.17, 9.93, 1.29], "O70": [9.72, 1.76, 8.07], "O71": [3.37, 6.48, 4.38], "O74": [10.76, 7.64, 3.14], "O76": [3.7, 0.81, 2.26], "O82": [4.17, 1.02, 5.2], "O84": [3.51, 9.3, 4.63], "O87": [5.7, 6.21, 6.37], "O90": [1.66, 8.05, 2.76], "O91": [4.36, 8.0, 2.09], "O96": [4.37, 9.34, 7.31], "O97": [5.48, 3.08, 6.59], "O98": [7.62, 7.39, 2.11], "O99": [1.72, 1.33, 0.21], "O100": [10.34, 0.86, 1.96], "O103": [7.22, 0.92, 5.91], "O104": [10.67, 4.87, 4.98], "O105": [9.74, 2.25, 4.25], "N106": [7.19, 8.89, 4.4]}}, {"charge": "−3", "unpaired_electrons": 0, "lowest_of_the_charges_tried_at_fermi_levels": "above 3.46 eV", "formation_energy_in_hse06_ev": 12.82, "formation_energy_in_r2scan_ev": 10.24, "correction_included_in_hse06_ev": 0.73, "bonds_of_the_added_N": "La at 2.19, La at 2.21, La at 2.26 Å", "other_minima": [{"uncorrected_energy_over_this_in_hse06_ev": 0.24, "unpaired_electrons": 0}], "unpaired_electrons_tried_in_either_method": [0], "starts": {"HSE06": 2, "r²SCAN": 15}, "largest_force_ev_per_angstrom": 0.032, "relaxed_positions_of_atoms_that_moved_over_0.15_angstrom": {"Al10": [3.31, 7.96, 3.5], "Al14": [7.52, 3.03, -0.05], "Al15": [6.92, 3.63, 2.4], "Al16": [9.16, 4.22, 4.79], "La22": [5.04, 9.91, 1.11], "La27": [9.35, 8.37, 5.03], "La28": [5.65, 10.1, 5.33], "La29": [9.57, -0.06, 11.3], "La30": [11.54, 9.78, 2.39], "La31": [2.12, 9.13, 6.58], "La32": [8.06, 0.49, 3.35], "La38": [7.57, 0.98, 8.27], "La41": [6.44, 6.58, 4.16], "O44": [5.29, 9.43, 9.74], "O45": [6.16, 11.12, 2.89], "O46": [8.98, 2.1, 10.52], "O47": [8.51, 6.11, 5.15], "O49": [7.23, 2.12, 1.43], "O52": [6.28, 2.69, 10.11], "O53": [7.68, 4.54, 0.8], "O55": [4.12, 6.05, 10.49], "O56": [9.31, 10.28, 7.01], "O58": [8.17, 4.38, 3.34], "O60": [9.21, 9.95, 1.29], "O67": [9.99, 7.53, 7.35], "O70": [9.74, 1.76, 8.09], "O74": [10.75, 7.67, 3.12], "O75": [7.86, 10.81, 9.7], "O76": [3.74, 0.79, 2.26], "O81": [5.52, 4.79, 2.27], "O84": [3.53, 9.27, 4.61], "O87": [5.77, 6.08, 6.46], "O90": [1.68, 8.03, 2.77], "O91": [4.37, 7.98, 2.05], "O96": [4.35, 9.3, 7.32], "O97": [5.5, 3.0, 6.58], "O98": [7.63, 7.35, 2.05], "O100": [10.28, 0.96, 1.98], "O103": [7.31, 0.93, 5.87], "O104": [10.8, 4.9, 4.9], "O105": [9.72, 2.4, 4.28], "N106": [7.13, 8.62, 4.69]}}]}